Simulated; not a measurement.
{"formula": "ScZr4Se8", "space_group": "R-3m", "property": "vacancy", "of": {"defect": "Zr vacancy", "site": ["Zr", "3b", 0, 0, 0.5], "charge": 0}, "method": {"name": "r²SCAN supercell, relaxed in a fixed cell", "program": "dft", "known_error": "In 25 pure metals the vacancy's energy was 0.3 eV from the measured one on average and up to 1.1 eV off; no alloy or metallic compound was checked, and of magnetic compounds only two oxides, whose O vacancies were 0.3 and 0.9 eV too high."}, "notes": ["It is in a supercell of 52 atoms that repeats every 10.8 Å.", "In the compound the chemical potential of Zr is at most its element's, and wherever it is lower, the vacancy costs less by as much.", "An element's sites are numbered in the order in which the structure lists them."], "values": {"formation_energy_with_its_atom_put_in_its_element_eV": 2.02, "the_same_with_no_atom_moved_eV": 2.39, "element_as": "ω-Zr (space group P6/mmm, lower in r²SCAN than its usual form)", "change_of_net_moment_muB": 0.0}, "structure": {"cell": {"a": 7.531, "c": 19.188}, "sites": [["Sc", "3a", 0, 0, 0], ["Zr", "3b", 0, 0, 0.5], ["Zr", "9d", 0.5, 0, 0.5], ["Se", "6c", 0, 0, 0.2485], ["Se", "18h", 0.1648, 0.8352, 0.5856]], "relaxed_in": "r²SCAN", "starting_structure": "a calculated one from the Alexandria database"}, "ground_state": {"method": "r²SCAN", "program": "dft", "energy_above_hull_meV_per_atom": 2, "magnetic_order": "none"}, "notes_on_the_results": {"notes": ["Of the sites that DFT relaxed, the cheapest is Zr1. The energy with no atom moved is rough, since it adds the gain by relaxing as found on the relaxation's coarser k-points.", "Relaxing moves the nearest atoms: 6 Se by 0.02 Å outwards.", "The final run's finer k-points lowered the vacancy's energy by 0.13 eV, which is included. A learned potential (PET-OMat) gave DFT its first guess, and found no other low minimum by pushing the atoms around this vacancy. A further site was relaxed only with that potential, which puts Zr2 higher, though it can misrank them."]}, "run_times": {"this_property": ["The learned potential PET-OMat, relaxations of a supercell with a vacancy (51 atoms, 2 defect positions): 28 s on 16 vCPUs (AMD EPYC).", "r²SCAN relaxation in a fixed cell, 2 runs (3×3×3 k-mesh): 25 s (52 atoms, 6 steps) and 26 s (51 atoms, 4 steps) on 16 vCPUs (AMD EPYC).", "r²SCAN single point, 5 runs: from 12 s (13 atoms, 448 k-points) to 59 s (51 atoms, 112 k-points) on 16 vCPUs, summing to 2.4 min.", "r²SCAN single point (13 atoms, 108 k-points): 11 s on 4 vCPUs (AMD EPYC).", "Together these used 60 vCPU-minutes.", "Its runs, timed or not, include those on the perfect crystal, but not any shared ones behind its element's energy."]}}